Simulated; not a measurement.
{"molecule": "MnI(CO)5", "what": "How pentacarbonyliodomanganese ionises, takes up an electron and breaks into ions, in the gas", "formula": "C5IMnO5", "ligands": {"CO": "carbonyl"}, "about": "Each species is calculated as one molecule in vacuum, in its lowest form found. Molecules are chosen to fill series, and some have never been made.", "series": ["The ions of Mn(CO)5X, in the gas", "The ions of MnI(CO)ₙ, in the gas", "Ions by the loss of X from Mn(CO)5X, in the gas", "Ions by the loss of I from MnI(CO)ₙ, in the gas", "Ions by the loss of CO from Mn(CO)5X, in the gas", "Ions by the loss of CO from MnI(CO)ₙ, in the gas"], "method": {"program": "PySCF 2.15.1, with density fitting. Our own code converges most of its orbitals, by direct minimisation, moves the atoms, and does some of its sums in a faster order.", "structures": "Relaxed in ωB97X-D3(BJ) and def2-TZVP (def2-SVP on C and H past 12 atoms), with core potentials beyond Kr, and with diffuse s and p functions for an anion. Differences of its forces gave the harmonic vibrations. Hirshfeld's charges and spins rest on spherical, spin-restricted Hartree–Fock atoms in their ground configurations, with fractional fillings.", "search": "A neutral's shapes, conformers and spins were searched with the learned potential OrbMol-v2, and then with DFT. Each ion was relaxed in its likely spins, first in def2-SVP, from the neutral's structure, from forms that the potential proposed and, with up to 8 atoms, from stretched and bent ones. It's the lowest form that any start reached, even if its bonds changed. Other isomers weren't searched for, and may lie lower.", "energies": "Differences of single points on those structures, with all electrons and scalar relativity (X2C), in x2c-TZVPPall with diffuse s, p and d functions (on H, x2c-TZVPall with a diffuse s). Each electronic state is the lowest found in ωB97X-D3(BJ), and the other methods start from it. Open shells are unrestricted, and so is a singlet where that was found to lower it. The main method is ωB97M-V, whose VV10 term is added after convergence, and B2GP-PLYP is a double hybrid. Each species has the spin that is lowest in ωB97M-V, unless all three other functionals put another lower. PBE0, and r²SCAN more so, tend to spread a hole or an extra electron too widely, which makes such ions too stable. An anion counts only if it holds its electron, in ωB97M-V and at its own structure, since the energy of one that doesn't depends on the basis.", "shared_terms": "Every method's value includes the same spin–orbit shift, from two-component X2C with Boettger's screening, in a split-valence basis, with 30% exact and 70% non-collinear Slater exchange, whose spin part is scaled where a transition metal's spin would otherwise change. In tests that scaling itself lowered a state by up to 0.14 eV (2% of an ionisation energy), and which states had it isn't recorded. The shift can also miss much of a degenerate level's lowering, which matters most in small radicals of heavy metals. Adiabatic values and thresholds are for 0 K, with the same unscaled zero-point energies. Vertical ones have none. An affinity is positive where the anion lies below the neutral.", "neutrals_whose_search_was_refined_in_PBE0-D3(BJ)_in_dft": ["MnI(CO)5", "Mn(CO)5", "MnI(CO)4", "CO"]}, "checks_against_measurements": ["On 24 measured vertical ionisation energies of transition metals' compounds (d⁰ and d¹⁰ halides and oxides, metallocenes and two carbonyls), ωB97M-V is off by a mean of 0.22 eV (2.3%), which passes the limit of 5% that was set beforehand, as do its trends. It had no case like this one, so this counts as unchecked.", "On 23 measured adiabatic ionisation energies of transition metals' compounds (small oxides, carbonyls, Cp compounds and three monofluorides), ωB97M-V is off by a mean of 0.22 eV (2.9%), which passes the limit of 5% that was set beforehand, as do its trends. It had no case like this one, so this counts as unchecked.", "On 36 measured adiabatic electron affinities of transition metals' compounds (mostly oxides and carbonyls, with only two halides), ωB97M-V is off by a mean of 0.20 eV (9.8%), which passes the limit of 12% that was set beforehand, as do its trends. It had no case like this one, so this counts as unchecked.", "On 14 measured vertical detachment energies (two thirds of them of metal halides' closed-shell anions), ωB97M-V is off by a mean of 0.13 eV (2.7%), but that is too few to judge. It gave no value for 1 more. Its mean signed error is -2.0%, and its largest is 0.22 eV. Its differences between related molecules are 17% off, and 5 of the 5 that are clearly not zero have the right sign. The other methods' mean errors are PBE0-D3(BJ) 11.1% on 14, r²SCAN-D4 15.0% on 14, B2GP-PLYP-D3(BJ) 5.4% on 14, CCSD(T) 1.2% on 14.", "On 16 measured thresholds of dissociative ionisation (of halomethanes, three hydrides and three carbonyls), ωB97M-V is off by a mean of 0.25 eV (2.1%), which passes the limit of 3% that was set beforehand, as do its trends. It had no case like this one, so this counts as unchecked.", "Vertical affinities and the other thresholds have no check of their own."], "check_of_the_search": "120 of these molecules, of up to 25 atoms, were drawn at random and calculated again from other starts, with twice the search. Of 63 main-group ones, 59 kept their ionisation energies and adiabatic affinity within 0.05 eV (about 0.5% of an ionisation energy), and in 1 a value changed by over 0.2 eV or only one search found the ion. Of 57 with a transition metal, 54 kept their ionisation energies and adiabatic affinity within 0.05 eV (about 0.5% of an ionisation energy), and in none a value changed by over 0.2 eV or only one search found the ion.", "check_in_a_second_code": "Psi4 1.11 repeated ωB97M-V's single points for 56 small molecules drawn at random, from its own first guess and with no search for the electronic state. Of 99 adiabatic ionisation energies and affinities, 88 agree within 0.02 eV (about 0.2% of an ionisation energy, or 1% of an affinity), and 9 differ by over 0.1 eV. In 8 of those Psi4's total energies are the higher, as they would be if it stopped in a higher state. The median difference is 0.3 meV. ", "doubts": ["ωB97X-D3(BJ)'s bonds from iodine to heavy atoms are often 1 to 2% shorter than PBE0-D3(BJ)'s, and probably too short and stiff. We estimate that this lowers every method's vertical affinity and detachment energy by about 0.05 eV for each iodine, and by up to 0.3 eV (10 to 17%) in SnI4.", "Some of these results are doubtful; see the notes after them."], "ionisation": {"vertical_ionisation_energy": {"eV": {"ωB97M-V": 8.42, "PBE0-D3(BJ)": 8.35, "r²SCAN-D4": 8.37, "B2GP-PLYP-D3(BJ)": 9.26}, "agreement": "They agree on its sign, and span 0.91 eV (11% of ωB97M-V's).", "of_which_eV": {"spin–orbit": -0.19}}, "adiabatic_ionisation_energy": {"eV": {"ωB97M-V": 8.17, "PBE0-D3(BJ)": 8.31, "r²SCAN-D4": 8.49, "B2GP-PLYP-D3(BJ)": 9.39}, "agreement": "They agree on its sign, and span 1.22 eV (15% of ωB97M-V's).", "of_which_eV": {"zero-point": -0.04, "spin–orbit": -0.12}}, "the_ion's_relaxation_from_the_neutral's_structure_in_ωB97M-V_eV": -0.29, "the_orbital_that_is_emptied_in_ωB97M-V": {"percent_on": {"I 5p": 76, "Mn 3d": 20}, "rms_radius_Å": 1.9, "without_that_electron_it_is_a": "doublet"}}, "attachment": {"vertical_electron_affinity": {"eV": {"ωB97M-V": 0.43, "PBE0-D3(BJ)": 0.72, "r²SCAN-D4": 0.88, "B2GP-PLYP-D3(BJ)": -0.26}, "agreement": "They disagree on its sign, and span 1.14 eV (265% of ωB97M-V's).", "of_which_eV": {"spin–orbit": -0.01}}, "adiabatic_electron_affinity": {"eV": {"ωB97M-V": 1.41, "PBE0-D3(BJ)": 1.76, "r²SCAN-D4": 1.97, "B2GP-PLYP-D3(BJ)": 1.54}, "agreement": "They agree on its sign, and span 0.56 eV (40% of ωB97M-V's).", "of_which_eV": {"zero-point": 0.05, "spin–orbit": 0.0}}, "anion's_vertical_detachment_energy": {"eV": {"ωB97M-V": 2.13, "PBE0-D3(BJ)": 2.31, "r²SCAN-D4": 2.41, "B2GP-PLYP-D3(BJ)": 2.11}, "agreement": "They agree on its sign, and span 0.30 eV (14% of ωB97M-V's).", "of_which_eV": {"spin–orbit": -0.03}}, "the_ion's_relaxation_from_the_neutral's_structure_in_ωB97M-V_eV": -0.93, "the_extra_electron's_orbital_in_the_relaxed_anion_in_ωB97M-V": {"percent_on": {"Mn 3d": 35, "I 5p": 24, "C 2p": 20, "O 2p": 10, "C 2s": 6, "beyond the free atoms' filled and partly filled shells": 5}, "rms_radius_Å": 2.2, "without_that_electron_it_is_a": "singlet"}}, "breaking": {"a_threshold_is": "The least energy that an electron has to bring, for two parts at rest in their lowest forms. An ion can appear later than that, since no barrier or rate of breaking is calculated, and attachment happens only at the molecule's resonances, which aren't calculated either. A negative threshold means that the step gives out energy. To break a bond into neutrals or an ion pair, an electron usually has to excite the molecule first, which can take several eV more than the energy given. Only the breaks that are listed were calculated, and another, such as one within a ligand or the loss of H2 or HX, may need less.", "breaks": [{"parts": [{"species": "Mn(CO)5", "name": "pentacarbonylmanganese", "spins": {"Mn(CO)5": "doublet", "Mn(CO)5⁺": "singlet", "Mn(CO)5⁻": "singlet"}, "in_ωB97M-V_eV": {"adiabatic ionisation energy": 7.08, "adiabatic electron affinity": 2.24}}, {"species": "I", "name": "iodine atom", "spins": {"I": "doublet", "I⁺": "triplet", "I⁻": "singlet"}, "in_ωB97M-V_eV": {"adiabatic ionisation energy": 10.32, "adiabatic electron affinity": 2.92}}], "thresholds": [{"bond dissociation energy at 0 K": "MnI(CO)5 → Mn(CO)5 + I", "eV": {"ωB97M-V": 2.37, "PBE0-D3(BJ)": 2.24, "r²SCAN-D4": 2.17, "B2GP-PLYP-D3(BJ)": 1.77}, "agreement": "They agree on its sign, and span 0.60 eV (25% of ωB97M-V's).", "of_which_eV": {"zero-point": -0.05, "spin–orbit": -0.28}}, {"dissociative ionisation": "e⁻ + MnI(CO)5 → Mn(CO)5⁺ + I + 2 e⁻", "eV": {"ωB97M-V": 9.45, "PBE0-D3(BJ)": 9.82, "r²SCAN-D4": 10.08, "B2GP-PLYP-D3(BJ)": 10.25}, "agreement": "They agree on its sign, and span 0.80 eV (8% of ωB97M-V's).", "of_which_eV": {"zero-point": -0.05, "spin–orbit": -0.28}, "dissociation_energy_of_MnI(CO)5⁺_into_these_in_ωB97M-V_eV": 1.28}, {"dissociative ionisation": "e⁻ + MnI(CO)5 → Mn(CO)5 + I⁺ + 2 e⁻", "eV": {"ωB97M-V": 12.7, "PBE0-D3(BJ)": 12.61, "r²SCAN-D4": 12.55, "B2GP-PLYP-D3(BJ)": 12.03}, "agreement": "They agree on its sign, and span 0.67 eV (5% of ωB97M-V's).", "of_which_eV": {"zero-point": -0.05, "spin–orbit": -0.49}, "dissociation_energy_of_MnI(CO)5⁺_into_these_in_ωB97M-V_eV": 4.53}, {"dissociative attachment": "e⁻ + MnI(CO)5 → Mn(CO)5⁻ + I", "eV": {"ωB97M-V": 0.14, "PBE0-D3(BJ)": -0.26, "r²SCAN-D4": -0.59, "B2GP-PLYP-D3(BJ)": -1.9}, "agreement": "They disagree on its sign, and span 2.04 eV (1457% of ωB97M-V's).", "of_which_eV": {"zero-point": -0.05, "spin–orbit": -0.28}, "dissociation_energy_of_MnI(CO)5⁻_into_these_in_ωB97M-V_eV": 1.55}, {"dissociative attachment": "e⁻ + MnI(CO)5 → Mn(CO)5 + I⁻", "eV": {"ωB97M-V": -0.55, "PBE0-D3(BJ)": -0.72, "r²SCAN-D4": -0.83, "B2GP-PLYP-D3(BJ)": -1.15}, "agreement": "They agree on its sign, and span 0.60 eV (109% of ωB97M-V's).", "of_which_eV": {"zero-point": -0.05, "spin–orbit": 0.03}, "dissociation_energy_of_MnI(CO)5⁻_into_these_in_ωB97M-V_eV": 0.86}, {"ion pair": "e⁻ + MnI(CO)5 → Mn(CO)5⁺ + I⁻ + e⁻", "eV": {"ωB97M-V": 6.53, "PBE0-D3(BJ)": 6.86, "r²SCAN-D4": 7.08, "B2GP-PLYP-D3(BJ)": 7.34}, "agreement": "They agree on its sign, and span 0.81 eV (12% of ωB97M-V's).", "of_which_eV": {"zero-point": -0.05, "spin–orbit": 0.03}}]}, {"parts": [{"species": "MnI(CO)4", "name": "tetracarbonyliodomanganese", "spins": {"MnI(CO)4": "singlet", "MnI(CO)4⁺": "sextet", "MnI(CO)4⁻": "doublet"}, "in_ωB97M-V_eV": {"adiabatic ionisation energy": 7.39, "adiabatic electron affinity": 2.3}}, {"species": "CO", "name": "carbon monoxide", "spins": {"CO": "singlet", "CO⁺": "doublet"}, "in_ωB97M-V_eV": {"adiabatic ionisation energy": 14.21}, "notes": ["No form of CO⁻ was found that holds its electron and lies less than 1 eV above CO, in ωB97X-D3(BJ) and without zero-point energy."]}], "thresholds": [{"bond dissociation energy at 0 K": "MnI(CO)5 → MnI(CO)4 + CO", "eV": {"ωB97M-V": 1.22, "PBE0-D3(BJ)": 1.36, "r²SCAN-D4": 1.43, "B2GP-PLYP-D3(BJ)": 1.51}, "agreement": "They agree on its sign, and span 0.29 eV (24% of ωB97M-V's).", "of_which_eV": {"zero-point": -0.11, "spin–orbit": 0.0}}, {"dissociative ionisation": "e⁻ + MnI(CO)5 → MnI(CO)4⁺ + CO + 2 e⁻", "eV": {"ωB97M-V": 8.61, "PBE0-D3(BJ)": 9.35, "r²SCAN-D4": 10.67, "B2GP-PLYP-D3(BJ)": 10.22}, "agreement": "They agree on its sign, and span 2.06 eV (24% of ωB97M-V's).", "of_which_eV": {"zero-point": -0.3, "spin–orbit": 0.01}, "dissociation_energy_of_MnI(CO)5⁺_into_these_in_ωB97M-V_eV": 0.45}, {"dissociative ionisation": "e⁻ + MnI(CO)5 → MnI(CO)4 + CO⁺ + 2 e⁻", "eV": {"ωB97M-V": 15.43, "PBE0-D3(BJ)": 15.34, "r²SCAN-D4": 15.27, "B2GP-PLYP-D3(BJ)": 15.53}, "agreement": "They agree on its sign, and span 0.26 eV (2% of ωB97M-V's).", "of_which_eV": {"zero-point": -0.11, "spin–orbit": 0.0}, "dissociation_energy_of_MnI(CO)5⁺_into_these_in_ωB97M-V_eV": 7.27}, {"dissociative attachment": "e⁻ + MnI(CO)5 → MnI(CO)4⁻ + CO", "eV": {"ωB97M-V": -1.09, "PBE0-D3(BJ)": -1.21, "r²SCAN-D4": -1.31, "B2GP-PLYP-D3(BJ)": -0.69}, "agreement": "They agree on its sign, and span 0.62 eV (57% of ωB97M-V's).", "of_which_eV": {"zero-point": -0.13, "spin–orbit": 0.01}, "dissociation_energy_of_MnI(CO)5⁻_into_these_in_ωB97M-V_eV": 0.33}, {"ion pair": "e⁻ + MnI(CO)5 → MnI(CO)4⁻ + CO⁺ + e⁻", "eV": {"ωB97M-V": 13.13, "PBE0-D3(BJ)": 12.76, "r²SCAN-D4": 12.52, "B2GP-PLYP-D3(BJ)": 13.34}, "agreement": "They agree on its sign, and span 0.82 eV (6% of ωB97M-V's).", "of_which_eV": {"zero-point": -0.13, "spin–orbit": 0.01}}]}], "notes": ["In ωB97M-V the lowest dissociative ionisation here is e⁻ + MnI(CO)5 → MnI(CO)4⁺ + CO + 2 e⁻, at 8.61 eV. Another is lower in r²SCAN-D4.", "In ωB97M-V the lowest dissociative attachment here is e⁻ + MnI(CO)5 → MnI(CO)4⁻ + CO, at -1.09 eV. Another is lower in B2GP-PLYP-D3(BJ)."]}, "structures": [{"species": "MnI(CO)5", "spin": "singlet", "in_ωB97X-D3(BJ)": {"parts": [{"part": "Mn", "count": 1, "Hirshfeld_charge_e": -0.06}, {"part": "I", "count": 1, "distances_Å": {"Mn–I": 2.65}, "Hirshfeld_charge_e": -0.2}, {"part": "CO", "count": 4, "distances_Å": {"Mn–C": 1.878}, "Hirshfeld_charge_e": 0.06}, {"part": "CO", "count": 1, "distances_Å": {"Mn–C": 1.819}, "Hirshfeld_charge_e": 0.01}], "angles_degrees": {"C–Mn–C": [90, 94, 172], "C–Mn–I": [86, 180]}, "zero_point_energy_eV": 1.211, "atoms_Å": "Mn 0.000 0.000 0.000; I -1.774 -1.920 -0.432; C 1.124 -0.970 -1.150; O 1.788 -1.568 -1.844; C 1.221 1.315 0.300; O 1.985 2.136 0.487; C -1.309 0.769 1.107; O -2.109 1.214 1.769; C 0.579 -1.057 1.440; O 0.911 -1.707 2.303; C -0.767 0.858 -1.484; O -1.241 1.361 -2.379"}}, {"species": "MnI(CO)5⁺", "spin": "doublet", "⟨S²⟩_in_ωB97M-V": 0.78, "spins_relaxed": ["doublet", "quartet", "sextet"], "electronic_energies_of_other_low_spins_over_this_one_eV": {"sextet": {"ωB97M-V": 0.21, "PBE0-D3(BJ)": 0.77, "r²SCAN-D4": 1.94, "B2GP-PLYP-D3(BJ)": 0.56}}, "starts_relaxed": {"by the learned potential": 45, "by DFT": 5}, "in_ωB97X-D3(BJ)": {"parts": [{"part": "Mn", "count": 1, "Hirshfeld_charge_e": 0.03, "Hirshfeld_spin": 0.76}, {"part": "I", "count": 1, "distances_Å": {"Mn–I": 2.519}, "Hirshfeld_charge_e": 0.1, "Hirshfeld_spin": 0.28}, {"part": "CO", "count": 4, "distances_Å": {"Mn–C": 1.941}, "Hirshfeld_charge_e": 0.17, "Hirshfeld_spin": -0.01}, {"part": "CO", "count": 1, "distances_Å": {"Mn–C": 1.949}, "Hirshfeld_charge_e": 0.21, "Hirshfeld_spin": 0.01}], "angles_degrees": {"C–Mn–C": [87, 92, 93, 175], "C–Mn–I": [87, 88, 180]}, "zero_point_energy_eV": 1.168, "atoms_Å": "Mn 0.000 0.000 0.000; I -1.691 -1.820 -0.410; C 1.220 -0.990 -1.140; O 1.902 -1.592 -1.795; C 1.311 1.407 0.319; O 2.066 2.214 0.501; C -1.330 0.872 1.112; O -2.126 1.355 1.736; C 0.664 -1.069 1.475; O 1.032 -1.717 2.314; C -0.779 0.949 -1.502; O -1.260 1.475 -2.367"}}, {"species": "MnI(CO)5⁻", "spin": "doublet", "⟨S²⟩_in_ωB97M-V": 0.76, "spins_relaxed": ["doublet", "quartet"], "starts_relaxed": {"by the learned potential": 20, "by DFT": 3}, "in_ωB97X-D3(BJ)": {"parts": [{"part": "Mn", "count": 1, "Hirshfeld_charge_e": -0.12, "Hirshfeld_spin": 0.51}, {"part": "I", "count": 1, "distances_Å": {"Mn–I": 3.181}, "Hirshfeld_charge_e": -0.52, "Hirshfeld_spin": 0.27}, {"part": "CO", "count": 4, "distances_Å": {"Mn–C": 1.849}, "Hirshfeld_charge_e": -0.06, "Hirshfeld_spin": 0.06}, {"part": "CO", "count": 1, "distances_Å": {"Mn–C": 1.794}, "Hirshfeld_charge_e": -0.14, "Hirshfeld_spin": 0.0}], "angles_degrees": {"C–Mn–C": [89, 98, 163, 164], "C–Mn–I": [82, 180]}, "zero_point_energy_eV": 1.162, "atoms_Å": "Mn 0.000 0.000 0.000; I -2.099 -2.344 -0.473; C 1.004 -1.036 -1.157; O 1.653 -1.652 -1.867; C 1.187 1.319 0.264; O 1.951 2.166 0.433; C -1.360 0.636 1.079; O -2.178 1.060 1.755; C 0.523 -1.108 1.384; O 0.870 -1.769 2.250; C -0.875 0.720 -1.461; O -1.394 1.196 -2.361"}}], "notes_on_the_results": {"doubts": ["ωB97M-V lies 0.74 eV outside the other functionals' range for e⁻ + MnI(CO)5 → MnI(CO)4⁺ + CO + 2 e⁻ (and over 0.3 eV for 3 more thresholds), so the main value is unsure. In smaller compounds of transition metals where it did so, CCSD(T) usually lay towards the others.", "The double hybrid lies 1.31 eV outside the other functionals' range for e⁻ + MnI(CO)5 → Mn(CO)5⁻ + I (and over 0.6 eV for the vertical electron affinity, the vertical ionisation energy and the adiabatic ionisation energy). Either side may be wrong, as where one determinant describes a species badly.", "The spin–orbit shift, which is only rough for a transition metal's ions, is 0.49 eV for e⁻ + MnI(CO)5 → Mn(CO)5 + I⁺ + 2 e⁻.", "In the reference determinant of B2GP-PLYP-D3(BJ), MnI(CO)5⁻ is a mixture of spins (⟨S²⟩ is 1.13, against 0.75 for a pure doublet), which makes B2GP-PLYP-D3(BJ) less sure.", "The methods disagree on the spin of MnI(CO)4⁺: the quartet is lower in r²SCAN-D4, by up to 0.66 eV. The relaxed MnI(CO)4⁺ is taken as the sextet in every method.", "In the reference determinant of B2GP-PLYP-D3(BJ), MnI(CO)4⁻ is a mixture of spins (⟨S²⟩ is 1.31, against 0.75 for a pure doublet), which makes B2GP-PLYP-D3(BJ) less sure.", "In B2GP-PLYP-D3(BJ), MnI(CO)5⁺ at the neutral's structure slid away from the electronic state that it started in.", "In the reference determinant of B2GP-PLYP-D3(BJ), MnI(CO)5⁻ at the neutral's structure is a mixture of spins (⟨S²⟩ is 1.39, against 0.75 for a pure doublet), which makes B2GP-PLYP-D3(BJ) less sure."]}, "run_times": ["ωB97X-D3(BJ) relaxations of a neutral species, with its vibrations, and its single points in four functionals and with spin–orbit coupling, and its ions at that structure, its Hartree–Fock orbitals and its dipole in small fields, in PySCF (12 atoms): 1,700 s on 16 vCPUs (AMD EPYC).", "search over the ions' shapes, conformers and spins, with the learned potential OrbMol-v2, 3 runs (10 to 12 atoms): 53 to 71 s each on 4 vCPUs (AMD EPYC).", "ωB97X-D3(BJ) relaxations of a cation, with its vibrations, and its single points in four functionals and with spin–orbit coupling, in PySCF (12 atoms): 4,221 s on 16 vCPUs (Intel Xeon).", "ωB97X-D3(BJ) relaxations of an anion, with its vibrations, and its single points in four functionals and with spin–orbit coupling, in PySCF (12 atoms): 4,185 s on 16 vCPUs (AMD EPYC).", "ωB97X-D3(BJ) relaxations of a neutral species, with its vibrations, and its single points in four functionals and with spin–orbit coupling, and its ions at that structure, its Hartree–Fock orbitals and its dipole in small fields, in PySCF, 2 runs (10 to 11 atoms): 2,857 to 3,378 s each on 8 vCPUs (AMD EPYC).", "ωB97X-D3(BJ) relaxations of a cation, with its vibrations, and its single points in four functionals and with spin–orbit coupling, in PySCF, 2 runs (10 to 11 atoms): 2,099 to 4,377 s each on 8 vCPUs (AMD EPYC).", "ωB97X-D3(BJ) relaxations of an anion, with its vibrations, and its single points in four functionals and with spin–orbit coupling, in PySCF, 2 runs (10 to 11 atoms): 3,171 to 3,383 s each on 8 vCPUs (AMD EPYC).", "ωB97X-D3(BJ) relaxations of a neutral species, with its vibrations, and its single points in four functionals and with spin–orbit coupling, and its ions at that structure, its Hartree–Fock orbitals and its dipole in small fields, in PySCF, 2 runs (1 to 2 atoms): 21 to 43 s each on 4 vCPUs (AMD EPYC).", "ωB97X-D3(BJ) relaxations of a cation, with its vibrations, and its single points in four functionals and with spin–orbit coupling, in PySCF, 2 runs (1 to 2 atoms): 26 to 61 s each on 4 vCPUs (AMD EPYC).", "ωB97X-D3(BJ) relaxations of an anion, with its vibrations, and its single points in four functionals and with spin–orbit coupling, in PySCF (1 atoms): 39 s on 4 vCPUs (AMD EPYC).", "ωB97X-D3(BJ) relaxations of an anion, in PySCF (2 atoms): 14 s on 4 vCPUs (AMD EPYC)."]}